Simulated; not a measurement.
{"film": "amorphous In₂O₃", "defect": "an oxygen vacancy", "method": "Plane-wave PAW DFT in VASP 6.6.1, with the potentials In_d, Ga_d_GW, Zn, O and H, at 450 eV, in a periodic amorphous cell of about 72 metal atoms, made self-consistent at the one k-point (¼, ¼, ¼). Each run begins with a rough one in PBEsol, which in a charged cell gives a BRMIX warning, as it starts from neutral atoms. Every run is a single point at a structure that r²SCAN relaxed in our DFT code, in a cell that a learned potential had quenched. A defect's structure is a minimum from a search about one site. It needn't be the lowest there, nor its charge the stable one. The cell has one defect for about 100 O, and a uniform background cancels any charge. Its O are matched to the perfect film's by the least movement, which also names any vacant site, and a distance from the defect is from the nearest of that site and its H. The O K edge is the absorption of X-rays by one O's 1s electron, in the dipole approximation, as the mean of three polarisations. The cell is made self-consistent, without spin, with a whole 1s electron or half of one taken from that O and from the cell, in the meta-GGA r²SCAN or LAK. With that density held, the empty levels are found at four special k-points. A line's energy is its level, plus the cost in total energy of the whole hole in the same functional, plus one constant for each method, which puts crystalline ZnO's highest peak at 537.6 eV, the median of seven published spectra, which span 1.1 eV. Lines are Gaussians, 1 eV wide at half height, and there are no vibrations or excitations of a second electron. Everything is for 528 to 548 eV. The edge is where the cross-section first reaches 0.25 Mb, the mean energy is weighted by it, and a peak is a maximum that stands out by 3% of the highest. An initial-state shift is the depth of r²SCAN's 1s level with no hole, less the mean in the perfect cell. For that, the levels of the half of the atoms that lie furthest from the defect are aligned with the perfect cell's. The O is the hydroxyl's, or at a vacancy the one within 4 Å whose level the vacancy changes most, up or down. It's compared with the O at the same site of the perfect film. A film's spectrum would be the mean over all its O. The initial-state shifts aren't corrected for the charged defect's periodic images or background. In, Ga and Zn count as bonded to O within 2.65, 2.35 and 2.5 Å, and to H within 2.45, 2.2 and 2.25, and H to O within 1.3.", "film's_making": "The film is modelled by 7 cubic, periodic and stoichiometric cells of 180 atoms, with no surface and no hydrogen of their own. A learned potential cooled each from a melt, at 30 K/ps from 1,900 to 700 K, at no pressure. Most compositions were cooled more slowly, but those like this one then tend to crystallise. 5 more of this film's cells were dropped for beginning to crystallise. r²SCAN relaxed the cells to zero pressure, though a cube keeps a shear stress of about 1 GPa, and aged them: it put a vacancy (neutral, and +2) or a proton at each O, or a hydride beside each metal atom, relaxed, undid that and relaxed again, and kept any form that was over 0.04 eV lower with no O–O or metal–metal bond. A wider search can still find lower ones. A sputtered or ALD film isn't made so, and its structure may differ.", "known_errors": "At three sites in r²SCAN with a whole hole, a 3×3×3 mesh in place of the four k-points changed the cross-section by 1% on average, and moved the edge and peaks by at most 0.1 eV, though a faint peak can come or go. No larger cell was tried, and no second code has repeated a spectrum.", "lab_check": "Six measured peaks of crystalline β-Ga₂O₃, In₂O₃ and Mg(OH)₂ were compared with our nearest ones. On the scale that we had fixed beforehand, from the highest peaks of ZnO and MgO, r²SCAN's with a whole hole were 1.0 eV off on average, or 30% of the peaks' spacing, which misses our bar of 15%. That matched different peaks of MgO, so after seeing the spectra we set the scale here on ZnO alone. On it the miss is 0.5 eV (15%) with a whole hole in either functional, which is no fresh test. Half a hole does as well on the oxides, but gives no separate first peak in the hydroxide. The heights weren't checked, and we found no measured spectrum of a film like these or of a defect.", "series": "O K edges: oxygen vacancies in amorphous In₂O₃", "cell": {"name": "cell 1, site 163", "atoms_with_no_defect": "In72 O108", "side_Å": 13.46, "film's_density_g/cm³": 6.77}, "charge": "+2", "metals_about_the_vacant_site_in_the_perfect_film": "In3", "atoms_within_4_Å_of_the_defect_or_described_below,_by_their_numbers_in_this_cell,_xyz_in_Å": "the vacant site: 0.00 0.00 0.00; O 107: -0.56 0.11 1.39; O 74: -0.69 -0.15 -1.56; In 71: 0.84 -1.41 1.24; In 68: -2.06 -0.17 0.04; In 26: 0.69 1.39 -1.74; O 113: -0.38 3.01 -0.55; O 103: 2.27 2.07 -0.46; O 77: 2.33 -0.06 2.11; O 100: 2.04 -2.41 -0.16; O 126: -0.70 -2.91 1.26; In 27: -1.18 1.09 3.08; O 119: 1.91 0.13 -2.95; In 54: -1.69 -1.79 -2.58; O 153: -3.26 1.48 -0.52; O 139: -2.98 -1.89 -0.90; In 58: 1.27 3.30 0.91; O 102: 0.42 2.60 2.75; In 21: 3.59 1.17 0.99; O 94: -0.87 -3.50 -1.60", "about_this_form": ["The film doesn't go back once this defect is undone, so its changes include a lasting rearrangement."], "O": "atom 100", "is": "the most changed O within 4 Å", "neighbours_(and_how_many_O_each_metal_has)": "In at 2.10 Å (5 O), In at 2.10 Å (5 O), In at 2.10 Å (5 O)", "from_the_defect_Å": 3.16, "in_the_perfect_film": "In at 2.12 Å (6 O), In at 2.12 Å (5 O), In at 2.19 Å (5 O)", "moved_from_there_Å": 0.63, "initial-state_shift_in_r²SCAN_eV": 0.35, "of_which_the_change_from_the_perfect_film_eV": 0.51, "absorption_in_the_perfect_film": {"cross-section_in_Mb_at_every_0.5_eV_from_528_eV": {"r²SCAN, whole hole": "0.00 0.00 0.00 0.00 0.02 0.06 0.17 0.35 0.62 0.89 1.07 1.08 0.91 0.63 0.49 0.47 0.49 0.60 0.72 0.72 0.72 0.75 0.69 0.57 0.48 0.40 0.36 0.32 0.28 0.25 0.25 0.27 0.30 0.34 0.38 0.36 0.35 0.37 0.38 0.37 0.38", "r²SCAN, half a hole": "0.00 0.00 0.00 0.02 0.05 0.12 0.22 0.37 0.57 0.80 1.04 1.28 1.17 0.81 0.61 0.52 0.58 0.72 0.79 0.82 0.90 0.95 0.92 0.80 0.65 0.56 0.47 0.39 0.34 0.31 0.30 0.31 0.34 0.39 0.40 0.39 0.40 0.41 0.40 0.40 0.44", "LAK, whole hole": "0.00 0.00 0.00 0.00 0.02 0.07 0.18 0.37 0.63 0.89 1.06 1.05 0.88 0.64 0.49 0.46 0.48 0.60 0.70 0.69 0.68 0.70 0.64 0.54 0.45 0.39 0.35 0.32 0.28 0.26 0.26 0.28 0.30 0.35 0.39 0.36 0.34 0.36 0.38 0.37 0.38"}, "peaks_in_eV_(and_Mb)": {"r²SCAN, whole hole": "533.3 (1.10), 538.4 (0.75)", "r²SCAN, half a hole": "533.6 (1.30), 538.6 (0.95)", "LAK, whole hole": "533.2 (1.08), 537.2 (0.71), 545.0 (0.39)"}, "edge_eV": {"r²SCAN, whole hole": 531.25, "r²SCAN, half a hole": 531.1, "LAK, whole hole": 531.21}, "mean_energy_eV": {"r²SCAN, whole hole": 538.06, "r²SCAN, half a hole": 538.12, "LAK, whole hole": 538.05}}, "absorption_with_the_defect": {"cross-section_in_Mb_at_every_0.5_eV_from_528_eV": {"r²SCAN, whole hole": "0.00 0.00 0.00 0.00 0.01 0.04 0.14 0.38 0.80 1.21 1.26 0.98 0.71 0.64 0.56 0.43 0.41 0.53 0.62 0.56 0.54 0.54 0.51 0.51 0.49 0.48 0.49 0.44 0.37 0.33 0.34 0.37 0.35 0.33 0.32 0.36 0.36 0.34 0.36 0.39 0.40", "r²SCAN, half a hole": "0.00 0.00 0.00 0.01 0.03 0.09 0.19 0.36 0.65 1.03 1.30 1.25 1.13 0.95 0.67 0.51 0.53 0.62 0.65 0.65 0.69 0.68 0.67 0.65 0.62 0.63 0.59 0.51 0.43 0.40 0.43 0.42 0.38 0.36 0.39 0.40 0.39 0.39 0.41 0.42 0.39", "LAK, whole hole": "0.00 0.00 0.00 0.00 0.01 0.04 0.17 0.45 0.90 1.24 1.18 0.89 0.67 0.63 0.56 0.41 0.39 0.52 0.61 0.54 0.53 0.52 0.49 0.49 0.46 0.44 0.46 0.43 0.36 0.33 0.35 0.37 0.35 0.32 0.32 0.35 0.35 0.33 0.34 0.37 0.38"}, "peaks_in_eV_(and_Mb)": {"r²SCAN, whole hole": "532.8 (1.29), 537.0 (0.62)", "r²SCAN, half a hole": "533.1 (1.31), 538.1 (0.69)", "LAK, whole hole": "532.6 (1.26), 536.9 (0.61), 543.4 (0.37)"}, "edge_eV": {"r²SCAN, whole hole": 531.27, "r²SCAN, half a hole": 531.2, "LAK, whole hole": 531.19}, "mean_energy_eV": {"r²SCAN, whole hole": 538.07, "r²SCAN, half a hole": 538.11, "LAK, whole hole": 537.99}}, "change_from_the_perfect_film_eV": {"edge": {"r²SCAN, whole hole": 0.02, "r²SCAN, half a hole": 0.1, "LAK, whole hole": -0.03}, "mean energy": {"r²SCAN, whole hole": 0.01, "r²SCAN, half a hole": 0.0, "LAK, whole hole": -0.07}}, "run_times": ["r²SCAN ground state, with core levels and field gradients, in VASP, 2 runs (179 to 180 atoms): 620 to 709 s each on 16 vCPUs (AMD EPYC, Intel Xeon).", "r²SCAN single point with a core hole, and its absorption at that density, in VASP, 2 runs (179 to 180 atoms): 1,402 to 2,055 s each on 16 vCPUs (AMD EPYC, Intel Xeon).", "r²SCAN single point with half a core hole, and its absorption at that density, in VASP, 2 runs (179 to 180 atoms): 2,538 to 2,904 s each on 16 vCPUs (AMD EPYC).", "LAK single point with a core hole, and its absorption at that density, in VASP, 2 runs (179 to 180 atoms): 2,057 to 2,235 s each on 16 vCPUs (Intel Xeon).", "LAK ground state, with core levels and field gradients, in VASP, 2 runs (179 to 180 atoms): 1,025 to 4,996 s each on 16 vCPUs (AMD EPYC)."]}